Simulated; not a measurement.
{"film": "amorphous In–Zn oxide (In:Zn = 1:1)", "defect": "an added O₂ molecule", "series": "O₂ molecules in amorphous In–Zn oxide (In:Zn = 1:1), from site to site", "method": "Plane-wave PAW DFT in our DFT code, at the one k-point (¼, ¼, ¼) and at the film's own fixed lattice. r²SCAN found the structures, with the middle of a smooth cutoff at 330 eV in the searches and then at 540 eV. HSE06, DD-PBE0 and HISS are single points at those structures, at 510 eV. DD-PBE0 has 1/ε∞ = 0.248 of exact exchange, by the film's calculated ε∞, and HISS is a double range-separated hybrid. An even number of electrons was relaxed without spin, and then tested for a lower magnetic state in r²SCAN, but not in the hybrids. \"HSE06, relaxed\" is no single point, but has each structure converged again in HSE06. At each charge DFT relaxed starting structures about the site. Where a first round of those gave a form of the wanted sort, with an even number of electrons, a learned potential proposed more. The lowest form of that sort was taken, which needn't be the lowest in the cell. Where hops were searched, it then settled, step by step, into any lower minimum that it reaches with its charge kept, either over less than 0.2 eV or, if that minimum is no hop away, by a way no higher than its lowest hop. The film wasn't annealed about it. The two added O stay bonded: as a molecule at 0, a superoxide at −1 and a peroxide at −2. Unlike other even forms, the molecule was relaxed with spin, as a triplet, and has to keep at least 1.4 of its spin of 2 on its own atoms. Two separate added O may lie lower, and so may the charge −4, as two oxide ions. The first starts lay within about 3.5 Å of the chosen O, and were followed wherever they relaxed to. No dispersion correction was added, which would lower a molecule's energy in the film. Its turning and rattling are treated as harmonic vibrations, which is crude in a wide void. A hop moves the defect by over 1.5 Å, or changes which anions are bonded to each other. It keeps its charge all the way, and in r²SCAN has a barrier back of at least 0.15 eV. Ways on which the charge leaves for a band weren't aimed at, and don't count. A hop may only cross the void that it's in, and leaving that can take several times as much, so the lowest doesn't show how mobile it is. It starts beside its cell's widest void, so the barriers to leaving that are probably higher than those between narrower places. Only the triplet's moves to other voids were aimed at, and at most sites only to those in which the molecule has at least 1.6 of its spin. That shuts out narrow voids, and any where it shares its spin with the film's O. A way counts if it keeps 1.4 at every minimum, though it may have less at a saddle. Splitting, or bonding to the film's O as a singlet, may be easier. A hop's barrier is r²SCAN's highest saddle over the start, with no zero-point energy or correction for images. Where it has several, those within 0.1 eV of that one were tested too, and some lower ones, as where its prefactor is large. Its rate adds the waiting time over any of them that lengthens the wait by a quarter or more in some method. An untested one may still be the slowest. A rate is along that one way, and counts no time in any minimum but the start. A hop's end may fall further. A single hop may be undone, so these aren't the activation energies of diffusion. Climbing-image nudged elastic bands (NEBs) ran towards the likeliest neighbouring minima. A saddle was sought at each hump, and any that converged was relaxed down both sides, until saddles, or NEBs with no hump, joined the two ends, or a few rounds had run. The lowest hops found are given, with each sort of end in turn. Rates are from harmonic transition-state theory with quantum modes and no thermal expansion, times Skodje and Truhlar's tunnelling factor for a parabolic barrier. A prefactor is one saddle's rate divided by exp(−barrier/kT), so it includes the zero-point energy, which the barrier leaves out. Every method's rate has r²SCAN's prefactor, in which any other mode within 15 cm⁻¹ of zero counts as 15. The modes are the whole cell's, at the lower cutoff. Structures and charges are r²SCAN's. A way that was still unjoined after a few rounds of NEBs was dropped, unless those put it under every joined hop, in which case more were run. In, Ga and Zn count as bonded to O, F or N within 2.65, 2.35 and 2.5 Å, and to Cl within 0.35 more. Two anions are bonded within 2.1 Å, or 2.3 with Cl. A metal's count of O leaves out an added O₂. Its bond to O is broken or made if it passes that length by 0.15 Å on both sides.", "film's_making": "The film is modelled by 7 cubic, periodic and stoichiometric cells of 162 atoms, with no surface and no hydrogen of their own. A learned potential cooled each from a melt, at 10 K/ps from 1,900 to 700 K, at no pressure. 5 more of this film's cells were dropped for beginning to crystallise. r²SCAN relaxed the cells to zero pressure, though a cube keeps a shear stress of about 1 GPa, and aged them: it put a vacancy (neutral, and +2) or a proton at each O, or a hydride beside each metal atom, relaxed, undid that and relaxed again, and kept any form that was over 0.04 eV lower with no O–O or metal–metal bond. A wider search can still find lower ones. A sputtered or ALD film isn't made so, and its structure may differ.", "known_errors": "At 14 sites of seven such defects in two compositions, r²SCAN's search was repeated with about twice the starts and paths. Two, of F and Cl in an O's place, found lower starts and hadn't ended. Of the others' 14 lowest barriers, eight stayed within 0.05 eV, and six fell, by 3 to 23%, so a lower hop is often missed. Converged again in cells four times as large, in r²SCAN at the lower cutoff, 13 barriers moved by 0.06 eV (root mean square; 4% of their mean), and one of them by about 20%. Another, which moves 26 atoms, didn't converge there. At the same structures, 94 r²SCAN barriers, none of them O₂'s, differed in VASP by 0.05 eV (root mean square; 4% of their mean), and the oxide ion's by 9%. Against the RPA at the same structures, 131 barriers of F, Cl, N₂ and the oxide ion differed by 8% in r²SCAN, 4% in HSE06, 5% in DD-PBE0 and 14% in HISS (root mean squares, over their mean of 1.3 eV). These defects' prefactors weren't tested, and nor was the harmonic approximation.", "lab_check": "We know of no measured barrier or rate that is surely this defect's, so these values are unchecked.", "cell": {"atoms": "In36 Zn36 O90", "side_Å": 12.76, "film's_density_g/cm³": 6.32}, "site": "cell 4, site 96, an O that was chosen beside its cell's widest void", "charges": [{"charge": "0", "start": {"it_is": "a triplet O₂ molecule", "bonds": ["O–O at 1.237 Å"], "its_anions": [{"atom": "O", "its_metals_(and_how_many_O_each_has)": "In at 2.58 Å (5 O)", "Bader_charge_e": -0.15, "spin": 0.79}, {"atom": "O", "its_metals_(and_how_many_O_each_has)": "Zn at 2.19 Å (4 O)", "Bader_charge_e": -0.17, "spin": 0.79}]}, "other_charges'_lowest_forms,_with_electrons_at_the_conduction_edge": {"−1": {"away_Å": 2.5, "over_this_start,_with_that_move_but_no_barrier_eV": {"r²SCAN": -0.32, "HSE06": -0.84, "DD-PBE0": -1.14, "HISS": -1.52, "HSE06, relaxed": -0.82}}, "−2": {"away_Å": 2.3, "over_this_start,_with_that_move_but_no_barrier_eV": {"r²SCAN": -0.16, "HSE06": -0.87, "DD-PBE0": -1.46, "HISS": -2.03, "HSE06, relaxed": -0.87}}}, "search": "12 relaxations at neighbouring places, 8 NEBs and 10 saddles, some of which may be the same", "hops": [{"hop": "O₂ moves to another place", "its_move_Å": 2.77, "saddles_on_the_way": 3, "film's_change": {"furthest_move": "O by 3.10 Å", "move_over_0.5_Å": "7 O, 1 In and 2 Zn", "bonds_broken": "7 In–O and 2 Zn–O", "bonds_made": "3 In–O and 2 Zn–O"}, "saddle": {"its_unstable_mode_moves_most": "O", "bonds": ["O–O at 1.235 Å"], "its_anions": [{"atom": "O", "its_metals_(and_how_many_O_each_has)": "In at 2.51 Å (5 O)", "Bader_charge_e": -0.17, "spin": 0.78}, {"atom": "O", "its_metals_(and_how_many_O_each_has)": "Zn at 2.41 Å (5 O)", "Bader_charge_e": -0.11, "spin": 0.86}], "moving_O's_metals": "Zn at 2.41 Å (5 O)", "atoms_within_3.5_Å_of_the_moving_O_xyz": "O 0.00 0.00 0.00; O -0.99 0.68 0.28; Zn -0.28 0.69 -2.29; O 0.93 1.95 -1.13; O -1.29 -1.81 1.39; O -1.59 -0.78 -2.01; O 0.60 -2.46 -0.91; Zn -2.22 -1.48 -0.37; O -0.04 1.22 2.41; In 0.38 2.70 0.86; In 0.86 -2.52 1.08; Zn -1.27 -0.28 2.65; O 2.26 -1.20 1.99; O 1.55 0.08 -2.99", "imaginary_wavenumber_cm⁻¹": 108}, "end": {"it_is": "a triplet O₂ molecule", "bonds": ["O–O at 1.240 Å"], "its_anions": [{"atom": "O", "its_metals_(and_how_many_O_each_has)": "In at 2.53 Å (5 O)", "Bader_charge_e": -0.21, "spin": 0.71}, {"atom": "O", "its_metals_(and_how_many_O_each_has)": "Zn at 2.42 Å (5 O), Zn at 2.49 Å (4 O), In at 2.59 Å (5 O)", "Bader_charge_e": -0.15, "spin": 0.81}]}, "end_over_the_start_eV": {"r²SCAN": 0.23, "HSE06": 0.04, "DD-PBE0": 0.05, "HISS": -0.09, "HSE06, relaxed": 0.03}, "barrier_eV": {"r²SCAN": 0.58, "HSE06": 0.35, "DD-PBE0": 0.35, "HSE06, relaxed": 0.39}, "barrier's_range_across_methods": {"eV": 0.36, "percent_of_their_mean": 93}, "zero-point_change_eV": 0.04, "other_saddles_that_slow_it": [{"over_r²SCAN's_highest_eV": {"r²SCAN": -0.13, "HSE06": 0.01, "DD-PBE0": 0.01, "HISS": 0.12}, "imaginary_wavenumber_cm⁻¹": 28, "zero-point_change_eV": 0.0, "prefactor_THz": {"100 °C": 3.1, "250 °C": 3.3, "400 °C": 3.4}}], "rates": {"100 °C": {"prefactor_THz": 0.81, "log10_of_the_rate_per_second": {"r²SCAN": 4.0, "HSE06": 7.0, "DD-PBE0": 7.0, "HISS": 7.8, "HSE06, relaxed": 6.5}, "range_in_decades": 3.7}, "250 °C": {"prefactor_THz": 0.98, "log10_of_the_rate_per_second": {"r²SCAN": 6.4, "HSE06": 8.5, "DD-PBE0": 8.4, "HISS": 9.1, "HSE06, relaxed": 8.1}, "range_in_decades": 2.7}, "400 °C": {"prefactor_THz": 1.1, "log10_of_the_rate_per_second": {"r²SCAN": 7.6, "HSE06": 9.2, "DD-PBE0": 9.2, "HISS": 9.8, "HSE06, relaxed": 8.9}, "range_in_decades": 2.1}}, "notes": ["Its rates count the other saddle given too, while the barrier and the prefactor beside them are those of r²SCAN's highest alone. A height over it is from single points at both saddles, as the search left them, with spin. Relaxed HSE06 takes HSE06's."]}], "barriers_of_the_other_hops_that_were_found,_in_r²SCAN_at_the_lower_cutoff_eV": [1.55], "notes": ["r²SCAN's search also met a minimum 0.42 eV under the start, with the defect 6.6 Å away and 6 of the atoms moved by over 0.5 Å.", "In r²SCAN, HSE06, DD-PBE0, HISS and relaxed HSE06, another charge's lowest form lies under the top of every hop that was found, so it may sooner change its charge in a film that has free electrons. Doing so in place may take more."]}], "note_on_the_runs": "A run of rough relaxations has up to four, with the time of all and the steps of the longest.", "run_times": ["rough r²SCAN relaxations of a search, in our DFT code, 3 runs (164 atoms): 1,260 to 1,972 s each on 8 vCPUs (Intel Xeon).", "rough r²SCAN bands, with their saddles and descents, in our DFT code, 8 runs (164 atoms): 623 to 8,722 s each on 8 vCPUs (AMD EPYC, Intel Xeon).", "r²SCAN saddle search and single point, in our DFT code (164 atoms): 432 s on 16 vCPUs (AMD EPYC).", "single points in HSE06, DD-PBE0, HISS, with the search for lower states, in our DFT code, 2 runs (164 atoms): 258 to 328 s each on one H100.", "HSE06 saddle search and single point, in our DFT code (164 atoms): 102 s on one H100.", "r²SCAN relaxation and single point, in our DFT code (164 atoms): 491 s on 16 vCPUs (AMD EPYC).", "HSE06 relaxation and single point, in our DFT code (164 atoms): 90 s on one H100.", "the whole cell's rough r²SCAN force constants, by finite differences, in our DFT code, 3 runs (164 atoms): 311 to 352 s each on one H100.", "single points in r²SCAN, HSE06, DD-PBE0, HISS, with the search for lower states, in our DFT code, 4 runs (164 atoms): 275 to 304 s each on one H100."]}